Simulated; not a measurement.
{"formula": "Rb4PbP2Se8", "space_group": "Ibam", "property": "band gap under pressure", "method": {"name": "r²SCAN+rVV10, from cells of slightly less and more volume with the shape and atoms relaxed, at 0 K", "program": "dft", "known_error": "In our tests of r²SCAN on nine mostly stiff crystals without moments, the gap's dE/d ln V was on average 1.0 eV from the measured one and its dE/dP 7 meV per GPa, though a soft crystal's error per GPa can be many times that."}, "notes": ["The slopes leave out spin–orbit coupling, which can change them.", "The remaining notes are on the crystal's structure and ground state.", "The gap in r²SCAN+rVV10 is typically 20 to 30% too narrow, by our tests.", "With spin–orbit coupling a gap in r²SCAN+rVV10 is usually too narrow, so it needn't be nearer the real one than the gap without."], "caution": "Some of these results are doubtful; see the notes after them.", "structure": {"cell": {"a": 9.321, "b": 18.923, "c": 10.439}, "sites": [["Rb", "8g", 0, 0.2364, 0.25], ["Rb", "8j", 0.1151, 0.4138, 0], ["Pb", "4a", 0, 0, 0.25], ["P", "8j", 0.2017, 0.1273, 0], ["Se", "8j", 0.0316, 0.8957, 0], ["Se", "8j", 0.245, 0.7403, 0], ["Se", "16k", 0.2078, 0.4236, 0.3275]], "relaxed_in": "r²SCAN+rVV10", "starting_structure": "a calculated one from the Materials Project"}, "values": {"gap_slope_with_pressure_meV_per_GPa": -16.8, "gap_slope_with_log_volume_eV": 0.36, "least_direct_gap_slope_with_log_volume_eV": null, "hydrostatic_bulk_modulus_GPa": 21.4}, "ground_state": {"method": "r²SCAN+rVV10", "program": "dft", "energy_above_hull_meV_per_atom": 0, "band_gap_eV": 2.12, "band_gap_with_spin_orbit_eV": 1.82, "magnetic_order": "none"}, "notes_on_the_results": {"notes": ["With 2% less and more volume (steps of 0.02 in ln V), and the shape and atoms relaxed, the pressure changes by +0.46 and −0.40 GPa, which is a bulk modulus of 21.4 GPa. Each 1% of volume changes a by 0.30%, b by 0.44% and c by 0.26%.", "The r²SCAN+rVV10 gap changes by −7 meV when squeezed and by +7 meV when stretched, so dE/d ln V is 0.36 eV and dE/dP is −16.8 meV per GPa.", "The least direct gap changes by −6 meV when squeezed and by −7 meV when stretched. Those make no single slope. The squeezed side alone gives a dE/d ln V of 0.28 eV and the stretched side −0.33, and neither counts as a result.", "Its elastic constants didn't settle whether the structure is mechanically stable, and these results are for it with its symmetry kept.", "A slope of under 1 eV in the volume is within the method's error, so even its sign is unsure.", "The remaining notes are on the crystal's structure and ground state.", "The ground state's band edges weren't searched for again with spin–orbit coupling, so its gap with that may be too wide."]}, "run_times": {"this_property": ["r²SCAN+rVV10 relaxation in a fixed cell, 6 runs (30 atoms, 48 k-points): from 23 s (1 step) to 2.0 min (5 steps) on 16 vCPUs (Intel Xeon), summing to 7.4 min.", "r²SCAN+rVV10 single point with band energies, 3 runs (30 atoms, 16 k-points): from 36 s (bands at 23 k-points) to 44 s (bands at 38 k-points) on 16 vCPUs (Intel Xeon), summing to 2.0 min.", "Together these used 2.5 vCPU-hours."]}}